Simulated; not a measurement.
{"formula": "VMnFe4", "space_group": "P2/c", "property": "Bader charges", "method": {"name": "r²SCAN, with Bader's analysis of the density", "program": "our DFT code", "known_error": "In our tests on over 100 crystals, our DFT code's and VASP's mean charges of an element differed by 0.01 e in the median, and by about 0.3 e at most, in perchlorates, where our DFT code's match a calculation with all the electrons."}, "notes": ["Sites are numbered by element in the order of the structure's list, and are given only where an element's atoms differ by 0.05 e or more.", "A Bader charge is not an oxidation state: in a salt it's usually smaller, and in an alloy it also counts how the atoms share the space.", "Our own script averages the atoms' charges, and gives any maximum of the density on a bond between two like atoms of a non-metal or metalloid to those atoms.", "Electrons between the atoms, as in an electride, count as an atom's unless the density has a maximum there.", "The remaining notes are on the crystal's structure and ground state.", "r²SCAN puts the magnetic metals Cr, Fe and Co too low in energy beside many of their compounds, so one that has been made can seem unstable, most of all where that element is among its competing phases.", "r²SCAN can give a metal moments that are too large, or that the real one lacks, and can choose the wrong order."], "values": {"mean_charges_e": {"V": 0.74, "Mn": 0.26, "Fe": -0.25}, "charges_of_unlike_sites_e": {"Fe1": -0.21, "Fe2": -0.29}, "mean_basin_volumes_Å3": {"V": 10.7, "Mn": 11.8, "Fe": 12.8}}, "structure": {"cell": {"a": 2.542, "b": 8.188, "c": 7.064, "beta": 89.83}, "sites": [["V", "2e", 0, 0.1247, 0.25], ["Mn", "2e", 0, 0.6251, 0.25], ["Fe", "4g", 0.3597, 0.374, 0.0835], ["Fe", "4g", 0.3414, 0.1233, 0.5833]], "relaxed_in": "r²SCAN", "starting_structure": "a calculated one from the Alexandria database"}, "ground_state": {"method": "r²SCAN", "program": "our DFT code", "energy_above_hull_meV_per_atom": 119, "magnetic_order": "ferrimagnetic"}, "run_times": {"this_property": ["Our DFT code, r²SCAN single point with Bader charges (12 atoms, 560 k-points, spin-polarised): 3.4 min on 16 vCPUs (Intel Xeon)."]}}